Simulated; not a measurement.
{"fragment": "Br2", "formula": "Br2", "face": "ε-TaN(10-11)", "about": "Part of a network of reactions for the thermal atomic layer deposition of TaN on itself. The slab was cut from the crystal at rev-vdW-DF2's lattice (a = 5.210, c = 2.913 Å), and is 9.2 Å thick, with its lowest 58% of atoms held and N outermost. In rev-vdW-DF2 it had the lowest surface energy of 12 endings with the film's own formula, of 4 low-index faces that aren't polar, each in its smallest cell. In rev-vdW-DF2's tests of this slab with Cl, CO and an adatom, a finer k-mesh than the energies' moved an energy of adsorption by up to 0.02 eV (0.7%), a wider cell (where the site was the same) by 0.006 eV (0.3%), and more held layers by 0.03 eV (1.1%), where the percentages are of those energies' mean size. Vibrations are taken on a rigid slab, so by the reduced mass the stretch of a bond to one of its N, other than H's, can be a quarter or more too low. The film is taken to be this form of the crystal, though it may grow in another, or be amorphous.", "method": "Plane-wave PAW DFT. rev-vdW-DF2 made the structures and vibrations, from starts that learned potentials proposed, and r²SCAN+rVV10, optB88-vdW and RPBE are single points on those structures. optB88-vdW is close kin to rev-vdW-DF2, so their agreement shows little, and RPBE has no dispersion, so it binds large fragments too weakly. A star marks what is adsorbed. Each fragment is alone in its cell on a clean face, where a film that grows is crowded and rough. Energies are electronic, with no zero-point energy unless they say so. The slab is Ta48N48, with its lowest 56 atoms held, in a cell of 1.12 nm² by 25 Å, with a dipole correction. Its k-mesh is 2×2 shifted for structures and 3×3 shifted for energies, which are extrapolated from a Gaussian smearing of 0.2 eV. Each energy had a search for lower electronic states. rev-vdW-DF2's also tested for a magnet, and the other methods have spin only where it found one. Free molecules and solids were relaxed in rev-vdW-DF2 too, in cells and meshes of their own, and each method has one cutoff for them and the slab. Atoms count as bonded within 1.22 times the sum of their covalent radii plus 0.1 Å, and hollows of different stacking aren't told apart. Wavenumbers are with the slab held still, so by the reduced mass the stretch of a bond to one of its atoms is too low, by up to about half where that atom is much the lighter.", "search": "The learned potential PET-MAD relaxed 40 starts, which were made by docking it at random sites. Another learned potential relaxed 48 more starts. DFT relaxed 2 of the proposed structures.", "known_errors": ["Against 9 binding energies of H, O and small molecules on Ru, Rh and Ir, derived from measurements, the mean absolute error was 0.33 eV (29% of the mean size) in rev-vdW-DF2, 0.49 (43%) in r²SCAN+rVV10, 0.33 (29%) in optB88-vdW and 0.29 (25%) in RPBE. In rev-vdW-DF2, all of them were too strong. RPBE's error is mostly that of NH₃ and two alkanes, which it binds too weakly or not at all. In rev-vdW-DF2, 7 differences between them of over 0.2 eV (0.61 on average) were 25% off, and 100% had the right sign. So rev-vdW-DF2 missed our pass mark (0.2 eV and 25%, with differences under 50% off and 85% right in sign). Trends between faces are barely tested. No measured case had a halogen, a precursor or a large ligand, or was on Mo or a compound.", "A random 75 early fragments were searched again, about three times as hard and from another seed. In rev-vdW-DF2 that found a state over 0.1 eV lower (3% of a mean formation energy) in 6 of them, by at most 0.8 eV. The larger ones among them had had about 50 to 65 starts on PET-MAD, where later ones have 112."], "first_starts_that_became_something_else_on_PET-MAD": {"2 Br*": 40}, "outcome": "No minimum was found in which it stays whole. In rev-vdW-DF2 the lowest of its starts relaxed to 2 Br*.", "run_times": ["a search for a fragment's poses with the learned potential PET-MAD (98 atoms): 179 s on 16 vCPUs (AMD EPYC).", "relaxations with a learned potential, and not DFT (98 atoms): 5 s on one shared H100.", "rev-vdW-DF2 relaxation of a slab, 3 runs (96 to 98 atoms): 72 to 221 s each on 16 vCPUs (AMD EPYC, Intel Xeon).", "rev-vdW-DF2 single point on a slab, with a search for lower electronic states, 2 runs (96 atoms): 51 to 1,028 s each on 16 vCPUs (Intel Xeon).", "r²SCAN+rVV10 single point on a slab, with a search for lower electronic states (96 atoms): 514 s on 16 vCPUs (Intel Xeon).", "optB88-vdW single point on a slab, with a search for lower electronic states (96 atoms): 78 s on 16 vCPUs (AMD EPYC).", "RPBE single point on a slab, with a search for lower electronic states (96 atoms): 153 s on 16 vCPUs (Intel Xeon)."]}